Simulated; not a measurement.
{"subject": "A step of wet etching: the Si–O bond of Si(OSiH₃)₂(CH₃)–OSiH₃, attacked in water by HF with acetic acid, with 3 further water molecules", "context": "The cluster is a free molecule that stands for one site of a low-k organosilicate, with no lattice to hold it. The etchant is met in HF diluted with acetic acid. Clusters and etchants are crossed systematically, so this needn't be a workable etch, and one step's rate isn't a film's etch rate.", "cluster_smiles": "C[Si:1](O[SiH3])(O[SiH3])[O:2][SiH3]", "etchant_smiles": "[FH:3].CC(O)=O", "numbered_atoms": "1 is the centre, 2 leaves it, and 3 or an atom like it attacks. Protons on N, O, S and halogens are free to move, so the names are of the starting forms.", "total_charge": 0, "method": {"search": "A learned potential (OrbMol-v2), with a correction for the solvent that we fitted to DFT, searched at random for the complexes, intermediates and saddles, with protons passing directly or by way of the other molecules. It kept only paths on which the named etchant breaks the named bond, though a water may bind the centre too, and which leave the cluster's other bonds whole. So an attack by another of the molecules, on another bond or on a capping group may be faster. Most of that search ran on a quicker network that we taught to copy the potential, which then refined the lowest. All structures are closed shells, so no path by way of radicals, or of the solid's own electrons and holes, was searched.", "structures_and_vibrations": "B3LYP-D4 in PySCF, in a C-PCM continuum of water with SMD's radii (but at least 2 Å for metals), then converged the lowest candidates, followed each saddle downhill to both its ends by relaxations in short steps, and gave the vibrations, by differences of its forces. Its basis is def2-SVP on H to F, and def2-TZVP on heavier atoms without the main groups' f functions, with diffuse functions on N, chalcogens and halogens. Every structure, vibration and energy here is from DFT or beyond. ", "energies": "Final energies are single points by PySCF, in the def2-TZVPD basis with density fitting, in SMD's continuum of water at 25 °C, with SMD18's radii for Br and I and at least 2 Å for each metal. Elements past Kr have def2's scalar-relativistic core potentials, and there is no other relativity, no spin–orbit coupling and no counterpoise correction. The second continuum is C-PCM, with 1.2 times the van der Waals radii (1.32 Å for H, and at least 2.4 Å for metals) and no surface tensions. The values in a vacuum are on the same structures. There most ions with two or more negative charges don't bind their last electrons, which only the basis holds in. CCSD(T) is a composite estimate of its basis limit in a vacuum, with ωB97M-V's solvation energy added: Hartree–Fock in quadruple zeta, MP2's correlation extrapolated from triple and quadruple zeta (both by PySCF), and Psi4's DLPNO-CCSD(T) less its local MP2 in triple zeta, with its normal cut-offs, but for a tight one on pairs and looser ones on triples. The bases are jun-cc-pV(n+d)Z for H, B to F and Al to Cl, cc-pwCVnZ for the d block, and aug-cc-pwCVnZ less its highest diffuse shell for the heavier p block, with core potentials from Cu on. The d block's outer cores and the heavier p block's d shells are correlated, and other cores are frozen. On 14 small reactions of ours, the local approximation was 0.014 eV (0.6% of their mean size) from canonical CCSD(T) on average, and at most 0.04 eV (3%), and bound every complex a little too weakly.", "charges_and_bond_orders": "Charges, Wiberg's bond orders (both in intrinsic atomic orbitals) and frontier levels are ωB97M-V's in SMD. Atoms are numbered by their lines in that point's own structure, and angles are in degrees.", "free_energies": "A free energy adds to each method's energy the zero-point and thermal terms of a rigid rotor and harmonic oscillator, with Grimme's free-rotor entropy for soft modes, at 1 mol/L. Each state is the lowest arrangement that was found for it, with no symmetry number or entropy of conformers, so values are for one bond. Changes of conformer and of hydrogen bonds, the moves of protons away from an intermediate's centre or within the reactants' and products' complexes, and a metal's uptake of water are all taken to be fast.", "barriers_and_rates": "The barrier is the largest rise in free energy along the path, from the separate reactants, their complex, or any intermediate that is reached before that rise's top. B3LYP-D4, with estimated thermal terms, judges which minima off the path are so reached. But where such a minimum seemed deep enough to raise the barrier, and its way in lay within about 30 kJ/mol of that top, ωB97M-V at 25 °C settles it for all methods. Every method's barrier is along the path that is lowest by ωB97M-V, which needn't be its own lowest. Rates are Eyring's, with no tunnelling or recrossing. The continuum is that of pure water at 25 °C at every temperature, which is a rough stand-in for a hot or concentrated bath, and its own entropy is counted in the energy. Bringing molecules together costs a gas's entropy here, so a barrier from the separate reactants probably grows too fast with temperature, by roughly 15 kJ/mol in 100 K, and these rates give no reliable activation energy."}, "known_errors": "These calculations missed their check against measurements, in every method. On 31 measured rates of molecules in water, ωB97M-V's barriers are 13 kJ/mol (17%) off on average, which is over a hundredfold in rate. It orders 49 of 53 clearly different pairs of molecules' rates rightly, but its differences are about as far off as the measured ones are large. Against 19 etch rates of Si, Ge and their compounds, each taken as one site's barrier, it's 27 kJ/mol (30%) off, and orders only 16 of 21 clear pairs rightly, so it doesn't predict selectivities. Its 22 activation energies are 30 kJ/mol (51%) too low on average. No molecule tested an oxidation, fluoride's attack on Si, or any bond of Si or Ge but Si–O, and nothing tested HfO₂, ZrO₂, a low-k film or any III–V compound but AlN. For Si–O bonds, ωB97M-V's barriers are 13 kJ/mol (19%) too high on average for four methylsiloxanes with H₃O⁺ and OH⁻, but 30 (30%) too low against six etch rates of silica. In our own tests, three new searches in place of the one, with an earlier and less thorough way of following them up, moved 102 barriers by 4 kJ/mol (6%) on average, 13 of them by over 10, and by at most 26. Converging and vibrating the structures again in a triple-zeta basis on every atom moved 21 smaller cases' barriers by 1.2 kJ/mol (1.4%) on average, and by at most 4. The forces leave out the grid's response. Adding it, on a finer grid, moved 34 structures' free energies by 0.3 kJ/mol on average (0.4% of a typical barrier), and by at most 3.", "separate_reactants": {"about": "The zero of every level is the cluster alone at 1 mol/L, and the etchant together with its waters at 1 mol/L, each in the continuum. That leaves out the coming together of C₂H₄O₂ and HF from a dilute bath, whose free energy is +5 kJ/mol by ωB97M-V at 1 mol/L, from three waters round each.", "cluster": {"centre": "Si2", "centre's_charge": 1.84, "centre's_neighbours": [{"atoms": "Si2–O7", "group": "O(Si), which leaves", "length_ang": 1.637, "bond_order": 0.72, "charge": -1.01, "hydrogen_bonds_accepted": 0}, {"atoms": "Si2–C1", "group": "CH₃", "length_ang": 1.834, "bond_order": 0.82, "charge": -0.93, "angle_from_the_leaving_atom": 111}, {"atoms": "Si2–O3", "group": "O(Si)", "length_ang": 1.637, "bond_order": 0.72, "charge": -1.01, "hydrogen_bonds_accepted": 0, "angle_from_the_leaving_atom": 108}, {"atoms": "Si2–O5", "group": "O(Si)", "length_ang": 1.637, "bond_order": 0.72, "charge": -1.01, "hydrogen_bonds_accepted": 0, "angle_from_the_leaving_atom": 108}], "highest_filled_eV": -10.901, "lowest_empty_eV": 0.839}, "etchant_with_its_waters": {"molecules": "C₂H₄O₂ + HF + 3 H₂O", "highest_filled_eV": -10.749}}, "mechanism": "associative: the centre takes a new group, and the bond breaks afterwards", "lowest_path_found": [{"point": "the reactants' complex", "molecules": "Si₄CH₁₂O₃ + C₂H₄O₂ + HF + 3 H₂O", "free_energy_at_25_C_kJ_per_mol": {"ωB97M-V": 30.4, "PBE0-D3(BJ)": 30.5, "r²SCAN-D4": 28.5, "LC-ωPBE-D3(BJ)": 29.4, "ωB97M-V in C-PCM": 37.0}, "energy_without_thermal_terms_by_ωB97M-V_kJ_per_mol": -36.6, "centre": "Si2", "centre's_charge": 1.84, "centre's_neighbours": [{"atoms": "Si2–O7", "group": "O(Si), which leaves", "length_ang": 1.63, "bond_order": 0.73, "charge": -1.01, "hydrogen_bonds_accepted": 0}, {"atoms": "Si2–C1", "group": "CH₃", "length_ang": 1.839, "bond_order": 0.81, "charge": -0.94, "angle_from_the_leaving_atom": 111}, {"atoms": "Si2–O3", "group": "O(Si)", "length_ang": 1.626, "bond_order": 0.74, "charge": -1.0, "hydrogen_bonds_accepted": 0, "angle_from_the_leaving_atom": 109}, {"atoms": "Si2–O5", "group": "O(Si)", "length_ang": 1.649, "bond_order": 0.7, "charge": -1.0, "hydrogen_bonds_accepted": 1, "angle_from_the_leaving_atom": 107}]}, {"point": "saddle 1", "what": "Between the two ends of its descents, Si2–F9 forms, H29 moves from F9 to O13 and H37 moves from O12 to O15.", "unstable_mode_per_cm": "126i", "that_mode_mostly_changes": ["Si2–F9", "F9–H29"], "free_energy_at_25_C_kJ_per_mol": {"ωB97M-V": 71.5, "PBE0-D3(BJ)": 76.7, "r²SCAN-D4": 66.4, "LC-ωPBE-D3(BJ)": 73.9, "ωB97M-V in C-PCM": 82.1}, "energy_without_thermal_terms_by_ωB97M-V_kJ_per_mol": 1.2, "centre": "Si2", "centre's_charge": 1.79, "centre's_neighbours": [{"atoms": "Si2–O7", "group": "O(Si), which leaves", "length_ang": 1.701, "bond_order": 0.61, "charge": -1.01, "hydrogen_bonds_accepted": 1}, {"atoms": "Si2–C1", "group": "CH₃", "length_ang": 1.85, "bond_order": 0.82, "charge": -0.9, "angle_from_the_leaving_atom": 103}, {"atoms": "Si2–O3", "group": "O(Si)", "length_ang": 1.641, "bond_order": 0.73, "charge": -0.99, "hydrogen_bonds_accepted": 0, "angle_from_the_leaving_atom": 98}, {"atoms": "Si2–O5", "group": "O(Si)", "length_ang": 1.669, "bond_order": 0.67, "charge": -0.98, "hydrogen_bonds_accepted": 1, "angle_from_the_leaving_atom": 97}, {"atoms": "Si2–F9", "group": "F", "length_ang": 2.259, "bond_order": 0.18, "charge": -0.64, "hydrogen_bonds_accepted": 1, "angle_from_the_leaving_atom": 175}], "other_changing_bonds": [{"atoms": "F9–H29", "length_ang": 1.326, "bond_order": 0.25}, {"atoms": "O12–H37", "length_ang": 1.523, "bond_order": 0.19}, {"atoms": "O13–H29", "length_ang": 1.071, "bond_order": 0.57}, {"atoms": "O15–H37", "length_ang": 1.029, "bond_order": 0.64}], "other_imaginary_modes_counted_as_real_per_cm": ["15i"]}, {"point": "intermediate 1", "what": "an adduct", "molecules": "Si₄CH₁₂O₃F⁻ + C₂H₄O₂ + H₃O⁺ + 2 H₂O", "free_energy_at_25_C_kJ_per_mol": {"ωB97M-V": 64.5, "PBE0-D3(BJ)": 69.6, "r²SCAN-D4": 60.6, "LC-ωPBE-D3(BJ)": 67.0, "ωB97M-V in C-PCM": 74.8}, "energy_without_thermal_terms_by_ωB97M-V_kJ_per_mol": -13.1, "centre": "Si2", "centre's_charge": 1.78, "centre's_neighbours": [{"atoms": "Si2–O7", "group": "O(Si), which leaves", "length_ang": 1.765, "bond_order": 0.53, "charge": -1.01, "hydrogen_bonds_accepted": 1}, {"atoms": "Si2–C1", "group": "CH₃", "length_ang": 1.867, "bond_order": 0.79, "charge": -0.91, "angle_from_the_leaving_atom": 97}, {"atoms": "Si2–O3", "group": "O(Si)", "length_ang": 1.667, "bond_order": 0.69, "charge": -1.0, "hydrogen_bonds_accepted": 0, "angle_from_the_leaving_atom": 92}, {"atoms": "Si2–O5", "group": "O(Si)", "length_ang": 1.7, "bond_order": 0.63, "charge": -0.98, "hydrogen_bonds_accepted": 1, "angle_from_the_leaving_atom": 91}, {"atoms": "Si2–F9", "group": "F", "length_ang": 1.851, "bond_order": 0.37, "charge": -0.6, "hydrogen_bonds_accepted": 1, "angle_from_the_leaving_atom": 174}]}, {"point": "saddle 2", "what": "Between the two ends of its descents, H29 moves from O13 to O7.", "unstable_mode_per_cm": "537i", "that_mode_mostly_changes": ["O13–H29", "O7–H29"], "free_energy_at_25_C_kJ_per_mol": {"ωB97M-V": 68.6, "PBE0-D3(BJ)": 68.5, "r²SCAN-D4": 58.6, "LC-ωPBE-D3(BJ)": 69.2, "ωB97M-V in C-PCM": 79.2}, "energy_without_thermal_terms_by_ωB97M-V_kJ_per_mol": 0.2, "centre": "Si2", "centre's_charge": 1.81, "centre's_neighbours": [{"atoms": "Si2–O7", "group": "OH(Si), which leaves", "length_ang": 1.89, "bond_order": 0.41, "charge": -0.9, "hydrogen_bonds_accepted": 0}, {"atoms": "Si2–C1", "group": "CH₃", "length_ang": 1.861, "bond_order": 0.8, "charge": -0.92, "angle_from_the_leaving_atom": 91}, {"atoms": "Si2–O3", "group": "O(Si)", "length_ang": 1.694, "bond_order": 0.65, "charge": -0.98, "hydrogen_bonds_accepted": 1, "angle_from_the_leaving_atom": 87}, {"atoms": "Si2–O5", "group": "O(Si)", "length_ang": 1.665, "bond_order": 0.68, "charge": -1.0, "hydrogen_bonds_accepted": 0, "angle_from_the_leaving_atom": 85}, {"atoms": "Si2–F9", "group": "F", "length_ang": 1.739, "bond_order": 0.47, "charge": -0.63, "hydrogen_bonds_accepted": 0, "angle_from_the_leaving_atom": 174}], "other_changing_bonds": [{"atoms": "O7–H29", "length_ang": 1.171, "bond_order": 0.44}, {"atoms": "O13–H29", "length_ang": 1.249, "bond_order": 0.38}]}, {"point": "intermediate 2", "what": "an adduct", "molecules": "Si₄CH₁₃O₃F + C₂H₄O₂ + 3 H₂O", "free_energy_at_25_C_kJ_per_mol": {"ωB97M-V": 48.1, "PBE0-D3(BJ)": 58.8, "r²SCAN-D4": 52.0, "LC-ωPBE-D3(BJ)": 52.6, "ωB97M-V in C-PCM": 57.7}, "energy_without_thermal_terms_by_ωB97M-V_kJ_per_mol": -23.4, "centre": "Si2", "centre's_charge": 1.81, "centre's_neighbours": [{"atoms": "Si2–O7", "group": "OH(Si), which leaves", "length_ang": 2.013, "bond_order": 0.32, "charge": -0.85, "hydrogen_bonds_accepted": 0}, {"atoms": "Si2–C1", "group": "CH₃", "length_ang": 1.853, "bond_order": 0.81, "charge": -0.91, "angle_from_the_leaving_atom": 90}, {"atoms": "Si2–O3", "group": "O(Si)", "length_ang": 1.65, "bond_order": 0.71, "charge": -1.0, "hydrogen_bonds_accepted": 0, "angle_from_the_leaving_atom": 88}, {"atoms": "Si2–O5", "group": "O(Si)", "length_ang": 1.658, "bond_order": 0.69, "charge": -1.0, "hydrogen_bonds_accepted": 0, "angle_from_the_leaving_atom": 82}, {"atoms": "Si2–F9", "group": "F", "length_ang": 1.739, "bond_order": 0.47, "charge": -0.6, "hydrogen_bonds_accepted": 1, "angle_from_the_leaving_atom": 174}], "imaginary_modes_counted_as_real_per_cm": ["12i"]}, {"point": "saddle 3", "what": "Between the two ends of its descents, Si2–O7 breaks.", "unstable_mode_per_cm": "58i", "that_mode_mostly_changes": ["Si2–O7"], "free_energy_at_25_C_kJ_per_mol": {"ωB97M-V": 46.6, "PBE0-D3(BJ)": 58.1, "r²SCAN-D4": 52.1, "LC-ωPBE-D3(BJ)": 52.4, "ωB97M-V in C-PCM": 54.6}, "energy_without_thermal_terms_by_ωB97M-V_kJ_per_mol": -21.6, "note": "By ωB97M-V, with the thermal terms, it lies under a neighbouring minimum, and so is no barrier from that side.", "centre": "Si2", "centre's_charge": 1.82, "centre's_neighbours": [{"atoms": "Si2–O7", "group": "OH(Si), which leaves", "length_ang": 2.193, "bond_order": 0.23, "charge": -0.86, "hydrogen_bonds_accepted": 0}, {"atoms": "Si2–C1", "group": "CH₃", "length_ang": 1.846, "bond_order": 0.83, "charge": -0.91, "angle_from_the_leaving_atom": 85}, {"atoms": "Si2–O3", "group": "O(Si)", "length_ang": 1.64, "bond_order": 0.73, "charge": -1.0, "hydrogen_bonds_accepted": 0, "angle_from_the_leaving_atom": 85}, {"atoms": "Si2–O5", "group": "O(Si)", "length_ang": 1.646, "bond_order": 0.7, "charge": -1.0, "hydrogen_bonds_accepted": 0, "angle_from_the_leaving_atom": 80}, {"atoms": "Si2–F9", "group": "F", "length_ang": 1.707, "bond_order": 0.5, "charge": -0.59, "hydrogen_bonds_accepted": 1, "angle_from_the_leaving_atom": 175}], "other_imaginary_modes_counted_as_real_per_cm": ["12i"]}, {"point": "the products' complex", "molecules": "Si₃CH₉O₂F + C₂H₄O₂ + SiH₄O + 3 H₂O", "free_energy_at_25_C_kJ_per_mol": {"ωB97M-V": 20.6, "PBE0-D3(BJ)": 25.1, "r²SCAN-D4": 23.6, "LC-ωPBE-D3(BJ)": 24.1, "ωB97M-V in C-PCM": 31.6}, "energy_without_thermal_terms_by_ωB97M-V_kJ_per_mol": -42.9, "centre": "Si2", "centre's_charge": 1.89, "centre's_neighbours": [{"atoms": "Si2–O7", "group": "OH(Si), which leaves", "length_ang": 3.962, "bond_order": 0, "charge": -0.89, "hydrogen_bonds_accepted": 1}, {"atoms": "Si2–C1", "group": "CH₃", "length_ang": 1.828, "bond_order": 0.83, "charge": -0.93}, {"atoms": "Si2–O3", "group": "O(Si)", "length_ang": 1.614, "bond_order": 0.76, "charge": -1.0, "hydrogen_bonds_accepted": 0}, {"atoms": "Si2–O5", "group": "O(Si)", "length_ang": 1.638, "bond_order": 0.72, "charge": -1.0, "hydrogen_bonds_accepted": 1}, {"atoms": "Si2–F9", "group": "F", "length_ang": 1.625, "bond_order": 0.62, "charge": -0.58, "hydrogen_bonds_accepted": 0}]}], "barrier": {"at_25_C_kJ_per_mol": {"ωB97M-V": 71.5, "PBE0-D3(BJ)": 76.7, "r²SCAN-D4": 66.4, "LC-ωPBE-D3(BJ)": 73.9, "ωB97M-V in C-PCM": 82.1}, "range_over_the_methods_kJ_per_mol": 15.7, "that_range_as_percent_of_ωB97M-V's_barrier": 22, "by_ωB97M-V_it_runs": "from the separate reactants to saddle 1", "its_parts_by_ωB97M-V_kJ_per_mol": {"energy_in_a_vacuum": 4.9, "the_continuum": -3.7, "zero_point_energy": 7.4, "thermal_enthalpy": -2.8, "minus_T_times_entropy": 65.7}, "the_same_rise_by_the_structures'_B3LYP-D4_kJ_per_mol": 74.4}, "rates": [{"celsius": 25, "barrier_by_ωB97M-V_kJ_per_mol": 71.5, "log10_of_the_rate_per_second_with_1_mol_per_L_of_etchant_with_its_parts_together": {"ωB97M-V": 0.3, "PBE0-D3(BJ)": -0.6, "r²SCAN-D4": 1.2, "LC-ωPBE-D3(BJ)": -0.1, "ωB97M-V in C-PCM": -1.6}}, {"celsius": 80, "barrier_by_ωB97M-V_kJ_per_mol": 83.4, "log10_of_the_rate_per_second_with_1_mol_per_L_of_etchant_with_its_parts_together": {"ωB97M-V": 0.5, "PBE0-D3(BJ)": -0.2, "r²SCAN-D4": 1.3, "LC-ωPBE-D3(BJ)": 0.2, "ωB97M-V in C-PCM": -1.0}}], "net_reaction": {"about": "That bond's reaction with the neutral reagent, between separate molecules in the continuum with no explicit water, each at 1 mol/L but for water, which is pure. Against eight measured equilibria, ωB97M-V's net reactions are 28 kJ/mol (109%) too favourable for the four in which HF replaces a borate's OH, and 6 (47%) off on average for the rest. Against the NBS tables (Wagman et al., J. Phys. Chem. Ref. Data 11, Suppl. 2, 1982), ωB97M-V in SMD hydrates a lone HF 14 kJ/mol (43%) too weakly, and a water 4 kJ/mol (16%) too strongly, which by itself makes the side with HF too high.", "smiles": "C[Si](O[SiH3])(O[SiH3])O[SiH3] + F >> C[Si](F)(O[SiH3])O[SiH3] + O[SiH3]", "free_energy_at_25_C_kJ_per_mol": {"ωB97M-V": -31.0, "PBE0-D3(BJ)": -27.9, "r²SCAN-D4": -33.5, "LC-ωPBE-D3(BJ)": -26.1, "CCSD(T)": -29.7, "ωB97M-V in C-PCM": -27.6}, "energy_without_thermal_terms_by_ωB97M-V_kJ_per_mol": -24.2}, "other_saddles_or_held_points": {"about": "These are the structures' own B3LYP-D4 energies, with no thermal terms, above the reactants' complex. None is on the paths above.", "list": [{"between": ["the reactants' complex", "the products' complex"], "is_a_saddle": true, "energy_kJ_per_mol": 71.6, "changing_bonds_ang": ["Si–F 1.84", "O–H 1.50", "O–H 1.27", "O–H 1.46", "O–H 1.15", "O–H 1.04", "O–H 1.45", "O–H 1.06", "O–H 1.05"]}]}, "starts_in_the_search": 8965, "series": ["Si(OSiH₃)₂R–OSiH₃, in which what changes is the group R on the centre", "Si–OSiH₃, with OSiH₃ or CH₃ on the centre, in which what changes is the number of CH₃ groups on the centre", "Si(OSiH₃)₂(CH₃)–OSiH₃ with each etchant"], "structures_ang": {"the separate cluster": ["C -0.436 2.514 -1.015", "Si -0.142 0.832 -0.345", "O -1.552 0.116 0.077", "Si -2.288 -0.923 1.121", "O 0.814 0.897 0.982", "Si 1.932 0.108 1.898", "O 0.594 -0.116 -1.459", "Si 0.783 -1.652 -2.021", "H 0.515 2.979 -1.320", "H -0.908 3.155 -0.255", "H -1.099 2.469 -1.893", "H -1.984 -0.538 2.520", "H -1.806 -2.304 0.877", "H -3.748 -0.852 0.884", "H 2.375 1.025 2.972", "H 1.325 -1.108 2.493", "H 3.090 -0.284 1.059", "H -0.543 -2.267 -2.273", "H 1.557 -1.586 -3.281", "H 1.519 -2.465 -1.022"], "the reactants' complex": ["C 1.188 0.789 -3.389", "Si 0.839 0.332 -1.642", "O 1.454 1.419 -0.600", "Si 2.723 1.927 0.314", "O -0.784 0.312 -1.349", "Si -2.093 -0.618 -1.779", "O 1.417 -1.149 -1.285", "Si 2.309 -2.467 -1.695", "F -2.378 1.648 4.157", "C 0.018 -3.010 1.262", "C -0.450 -1.621 1.588", "O 0.500 -0.789 1.949", "O -1.641 -1.307 1.523", "O -1.579 2.420 0.347", "O -3.130 0.887 2.008", "O -0.048 1.674 2.530", "H 0.735 0.059 -4.078", "H 2.274 0.809 -3.573", "H 0.779 1.785 -3.620", "H 3.044 0.922 1.354", "H 2.350 3.212 0.945", "H 3.910 2.125 -0.554", "H -3.246 -0.169 -0.973", "H -2.375 -0.414 -3.221", "H -1.798 -2.048 -1.537", "H 3.218 -2.795 -0.572", "H 3.104 -2.180 -2.914", "H 1.402 -3.610 -1.952", "H -2.762 1.546 1.374", "H -0.339 -3.277 0.256", "H -0.447 -3.711 1.972", "H 1.109 -3.100 1.316", "H 0.178 0.156 2.167", "H -1.659 3.277 -0.098", "H -1.281 1.782 -0.335", "H -2.576 0.080 1.844", "H -2.744 1.320 3.243", "H -0.697 1.722 3.258", "H -0.523 2.062 1.760"], "saddle 1": ["C 0.823 1.212 0.210", "Si -0.901 0.731 -0.259", "O -2.168 1.283 0.626", "Si -2.811 1.011 2.122", "O -1.118 -0.780 -0.934", "Si -2.093 -1.296 -2.179", "O -1.172 1.641 -1.671", "Si -2.215 2.848 -2.081", "F -0.687 -0.597 1.555", "C 3.236 -1.411 3.888", "C 2.157 -1.418 2.844", "O 2.270 -2.083 1.799", "O 1.125 -0.676 3.117", "O 0.951 0.888 -3.332", "O 0.974 -2.302 -0.377", "O 2.318 -1.160 -2.186", "H 0.815 1.696 1.198", "H 1.242 1.918 -0.521", "H 1.483 0.337 0.273", "H -3.370 -0.353 2.259", "H -1.854 1.304 3.213", "H -3.937 1.975 2.234", "H -1.489 -0.971 -3.490", "H -2.214 -2.764 -2.037", "H -3.425 -0.660 -2.069", "H -3.620 2.375 -2.053", "H -2.075 4.007 -1.165", "H -1.871 3.271 -3.460", "H 0.353 -0.667 2.375", "H 4.004 -2.160 3.663", "H 3.695 -0.408 3.910", "H 2.799 -1.593 4.881", "H 0.108 -1.804 -0.405", "H 0.575 0.559 -4.163", "H 1.800 -0.402 -2.573", "H 0.178 1.211 -2.817", "H 1.415 -2.156 0.541", "H 3.132 -0.765 -1.836", "H 1.566 -1.840 -1.104"], "intermediate 1": ["C 0.823 1.280 0.177", "Si -0.897 0.611 -0.102", "O -2.230 1.308 0.617", "Si -2.953 1.195 2.090", "O -1.103 -0.896 -0.861", "Si -2.053 -1.297 -2.164", "O -1.209 1.447 -1.625", "Si -2.225 2.680 -1.992", "F -0.691 -0.389 1.442", "C 3.242 -1.528 3.892", "C 2.198 -1.468 2.819", "O 2.269 -2.134 1.782", "O 1.212 -0.641 3.079", "O 0.921 0.903 -3.255", "O 1.039 -2.327 -0.471", "O 2.395 -1.093 -2.197", "H 0.860 1.791 1.153", "H 1.138 1.990 -0.600", "H 1.554 0.459 0.219", "H -3.496 -0.164 2.336", "H -2.029 1.564 3.190", "H -4.083 2.158 2.080", "H -1.418 -0.935 -3.451", "H -2.213 -2.769 -2.109", "H -3.381 -0.652 -2.057", "H -3.654 2.285 -1.902", "H -2.006 3.864 -1.121", "H -1.944 3.077 -3.396", "H 0.513 -0.592 2.351", "H 3.983 -2.304 3.668", "H 3.738 -0.546 3.958", "H 2.766 -1.720 4.865", "H 0.148 -1.856 -0.515", "H 0.562 0.598 -4.102", "H 1.844 -0.347 -2.568", "H 0.126 1.127 -2.709", "H 1.439 -2.190 0.454", "H 3.175 -0.669 -1.805", "H 1.642 -1.823 -1.168"], "saddle 2": ["C -1.748 -1.170 -2.300", "Si -0.016 -1.389 -1.655", "O 0.253 -1.549 0.010", "Si 0.146 -2.928 0.944", "O 1.323 -1.261 -2.637", "Si 2.366 -2.299 -3.374", "O 0.164 0.477 -1.419", "Si 1.359 1.406 -2.128", "F -0.021 -3.121 -1.811", "C -2.807 2.972 1.235", "C -1.591 2.248 0.724", "O -0.546 2.229 1.432", "O -1.685 1.657 -0.403", "O -0.575 1.847 4.170", "O 1.282 0.513 1.273", "O 1.386 0.009 3.774", "H -2.392 -0.760 -1.506", "H -1.758 -0.441 -3.126", "H -2.189 -2.113 -2.652", "H 1.235 -3.882 0.641", "H 0.294 -2.458 2.342", "H -1.175 -3.578 0.786", "H 3.027 -3.185 -2.386", "H 1.674 -3.126 -4.392", "H 3.394 -1.466 -4.043", "H 1.095 2.785 -1.645", "H 1.265 1.399 -3.604", "H 2.710 1.002 -1.686", "H -0.702 1.046 -0.872", "H -3.379 2.266 1.860", "H -3.451 3.300 0.408", "H -2.516 3.823 1.865", "H 1.377 0.246 2.266", "H -0.318 2.645 4.656", "H -0.632 2.124 3.226", "H 0.907 -0.275 0.768", "H 0.538 1.242 1.256", "H 1.032 -0.878 3.951", "H 0.672 0.642 4.054"], "intermediate 2": ["C -1.249 0.513 1.667", "Si -0.512 -0.879 0.690", "O 0.612 -0.573 -0.478", "Si 2.183 -1.006 -0.728", "O -1.128 -2.418 0.721", "Si -0.796 -3.845 1.475", "O -1.920 -0.649 -0.729", "Si -2.691 -1.942 -1.480", "F 0.677 -1.265 1.898", "C 0.775 2.064 -2.794", "C 0.861 2.448 -1.345", "O -0.121 2.805 -0.689", "O 2.060 2.355 -0.815", "O -2.460 1.740 -1.509", "O 2.152 2.829 1.730", "O 2.286 0.531 3.166", "H -1.783 0.083 2.532", "H -1.954 1.135 1.104", "H -0.446 1.152 2.065", "H 2.325 -2.479 -0.613", "H 3.096 -0.359 0.241", "H 2.546 -0.591 -2.101", "H -0.969 -3.720 2.942", "H -1.759 -4.840 0.949", "H 0.585 -4.295 1.178", "H -3.636 -2.612 -0.564", "H -3.448 -1.329 -2.599", "H -1.701 -2.895 -2.021", "H 1.735 -0.147 2.720", "H 0.117 2.766 -3.324", "H 1.765 2.027 -3.265", "H 0.314 1.065 -2.850", "H -2.527 1.803 -2.474", "H -2.128 0.295 -1.065", "H -1.639 2.241 -1.267", "H 2.047 2.554 0.188", "H 2.193 1.985 2.254", "H 1.352 3.281 2.039", "H 3.186 0.171 3.150"], "saddle 3": ["C -0.807 0.585 2.009", "Si -0.394 -0.856 0.931", "O 0.469 -0.619 -0.443", "Si 1.773 -1.317 -1.173", "O -1.293 -2.234 0.957", "Si -1.165 -3.801 1.452", "O -2.117 -0.220 -0.267", "Si -3.071 -1.328 -1.070", "F 0.890 -1.502 1.853", "C 0.385 2.013 -2.821", "C 0.910 2.339 -1.454", "O 0.221 2.872 -0.582", "O 2.161 1.992 -1.242", "O -2.430 2.332 -0.748", "O 2.952 2.327 1.204", "O 3.084 -0.008 2.587", "H -1.720 0.362 2.585", "H -0.996 1.490 1.418", "H 0.009 0.787 2.717", "H 1.643 -2.794 -1.116", "H 3.035 -0.920 -0.508", "H 1.792 -0.883 -2.586", "H -1.083 -3.872 2.931", "H -2.382 -4.504 0.988", "H 0.034 -4.441 0.860", "H -3.979 -2.028 -0.137", "H -3.880 -0.559 -2.049", "H -2.228 -2.304 -1.795", "H 2.334 -0.586 2.341", "H -0.223 1.098 -2.737", "H -0.273 2.821 -3.169", "H 1.196 1.834 -3.537", "H -2.749 2.500 -1.648", "H -2.238 0.761 -0.477", "H -1.494 2.651 -0.738", "H 2.434 2.149 -0.270", "H 2.341 2.893 1.701", "H 2.982 1.470 1.706", "H 3.876 -0.502 2.328"], "the products' complex": ["C 2.147 -2.067 0.360", "Si 0.542 -2.186 -0.506", "O 0.499 -1.368 -1.896", "Si -0.186 -0.907 -3.324", "O -0.705 -1.746 0.461", "Si -2.346 -1.994 0.612", "O 1.850 1.552 -0.594", "Si 3.126 1.353 -1.633", "F 0.252 -3.740 -0.885", "C -2.937 1.672 -0.616", "C -1.483 1.739 -0.253", "O -1.066 1.921 0.889", "O -0.667 1.601 -1.280", "O -1.895 1.126 3.374", "O 2.183 1.209 1.989", "O 0.308 -0.521 2.943", "H 2.136 -2.690 1.268", "H 2.959 -2.415 -0.298", "H 2.356 -1.029 0.652", "H -1.638 -0.677 -3.149", "H 0.486 0.324 -3.787", "H 0.023 -1.990 -4.316", "H -2.965 -1.998 -0.733", "H -2.580 -3.295 1.281", "H -2.884 -0.891 1.430", "H 4.318 2.076 -1.122", "H 2.701 1.923 -2.930", "H 3.473 -0.077 -1.808", "H 0.300 1.617 -0.984", "H -3.126 0.803 -1.264", "H -3.194 2.574 -1.195", "H -3.558 1.625 0.285", "H 1.497 0.592 2.361", "H -1.744 1.520 2.484", "H -1.746 1.850 4.000", "H 1.973 1.410 0.397", "H 2.046 2.050 2.450", "H -0.466 0.034 3.201", "H 0.010 -0.980 2.136"]}, "run_times": ["search by a learned potential (OrbMol-v2) plus a model of solvation (39 atoms): 869 s on 32 vCPUs (AMD EPYC).", "convergence of saddles, with the descents to their ends, by B3LYP-D4 in C-PCM water, in PySCF, 5 runs (39 atoms): 1,359 to 1,974 s each on 16 vCPUs (AMD EPYC).", "relaxation of the lowest candidates by B3LYP-D4 in C-PCM water, in PySCF, 5 runs (39 atoms): 61 to 1,133 s each on 16 vCPUs (AMD EPYC, Intel Xeon).", "vibrations by B3LYP-D4 in C-PCM water, in PySCF, 14 runs (39 atoms): 856 to 1,545 s each on 32 vCPUs (AMD EPYC, Intel Xeon).", "def2-TZVPD single points in PySCF, in four functionals in SMD water, and in ωB97M-V also in C-PCM and a vacuum, 8 runs (39 atoms): 1,226 to 1,914 s each on 8 vCPUs (AMD EPYC, Intel Xeon).", "search by a learned potential (OrbMol-v2) plus a model of solvation, 3 runs (16 to 20 atoms): 174 to 799 s each on 16 vCPUs (AMD EPYC).", "relaxation of the lowest candidates by B3LYP-D4 in C-PCM water, in PySCF (20 atoms): 205 s on 8 vCPUs (AMD EPYC).", "vibrations by B3LYP-D4 in C-PCM water, in PySCF, 3 runs (16 to 20 atoms): 168 to 328 s each on 16 vCPUs (AMD EPYC).", "relaxation of the lowest candidates by B3LYP-D4 in C-PCM water, in PySCF, 4 runs (2 to 19 atoms): 12 to 230 s each on 4 vCPUs (AMD EPYC, Intel Xeon).", "search by a learned potential (OrbMol-v2) plus a model of solvation, 2 runs (2 to 6 atoms): 11 to 18 s each on 4 vCPUs (AMD EPYC).", "vibrations by B3LYP-D4 in C-PCM water, in PySCF, 2 runs (2 to 6 atoms): 7 to 21 s each on 4 vCPUs (AMD EPYC).", "def2-TZVPD single points in PySCF, in four functionals in SMD water, and in ωB97M-V also in C-PCM and a vacuum, 5 runs (2 to 20 atoms): 11 to 358 s each on 4 vCPUs (AMD EPYC)."]}